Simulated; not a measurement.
{"formula": "K3Ce3PuSe8", "space_group": "R-3m", "property": "magnetic ground state among collinear orders", "method": {"name": "r²SCAN+rVV10", "program": "dft", "known_error": "On compounds of Ce, Yb and the actinides in our tests, it told rightly whether a magnet has a net moment or is an antiferromagnet in 29 of 41, and gave moments to 30 of 43 that have no magnetic order."}, "notes": ["The moments are spins alone, and a site's is that within a sphere whose radius is about 0.4 of its atom's shortest bond.", "A label such as Se2 counts that element's sites, in the structure's order.", "The values with spin–orbit coupling rest on a further run, with no atom moved and the spins started along c. All the others leave it out. A small change in Ce's spin doesn't show that the coupling matters little.", "The polarisation is averaged over about 0.1 eV.", "r²SCAN leaves the 4f electron of trivalent Ce at the Fermi level, which can make an insulator a metal. A partly filled 4f shell has several states in r²SCAN, and a calculation can end in one that is up to 0.1 eV per atom above the lowest.", "A partly filled 5f shell has several states in r²SCAN, and a calculation can end in one that is up to 0.1 eV per atom above the lowest, with another gap and another ranking of the magnetic orders.", "The moments on plutonium are the spins alone, without the orbital moment, which opposes the spin and is usually as large or larger. The real moments on plutonium, and their order, may be quite different, or they may vanish. With five 5f electrons plutonium's real moment is about 1 μB at most, and with six it is zero, so a larger spin here doesn't mean a larger real moment.", "r²SCAN+rVV10 can give a metal moments that are too large, or that the real one lacks, and can choose the wrong order.", "The moment on Ce is the spin alone, without the orbital moment, which opposes the spin and is usually larger."], "caution": "Some of these results are doubtful; see the notes after them.", "values": {"magnetic_order": "ferromagnetic", "kind_of_order_is_decided_in_this_method": true, "net_moment_μB_per_formula_unit": 7.0, "magnetisation_T": 0.17, "site_moments_μB": {"Ce": 0.83, "Pu": 4.58, "Se2": -0.06}, "spin_polarisation_at_fermi_level_percent": 100, "whole_band_gap_of_the_insulating_spin_eV": 2.69, "with_spin_orbit": {"sizes_of_spin_moments_μB": {"Ce": 0.84, "Pu": 4.35}, "net_spin_moment_μB_per_formula_unit": 6.83}, "without_it_on_the_same_k_points": {"sizes_of_spin_moments_μB": {"Ce": 0.83, "Pu": 4.58}, "net_spin_moment_μB_per_formula_unit": 7.0}, "list_of_orders_from_another_structure_or_filling": [{"order": "parallel spins", "energy_meV_per_magnetic_atom": 0}, {"order": "spins opposed in 2/3 of the Ce–Ce pairs at 4.30 Å and 2/3 of the Ce–Pu pairs at 4.30 Å", "energy_meV_per_magnetic_atom": 5.9}, {"order": "Ce opposed to Pu (spins opposed in none of the Ce–Ce pairs at 4.30 Å and all of the Ce–Pu pairs at 4.30 Å)", "energy_meV_per_magnetic_atom": 37}]}, "structure": {"cell": {"a": 8.597, "c": 22.729}, "sites": [["K", "9d", 0.5, 0, 0.5], ["Ce", "9e", 0.5, 0, 0], ["Pu", "3a", 0, 0, 0], ["Se", "6c", 0, 0, 0.2624], ["Se", "18h", 0.1644, 0.8356, 0.0684]], "relaxed_in": "r²SCAN+rVV10", "starting_structure": "a calculated one from the Alexandria database"}, "ground_state": {"method": "r²SCAN+rVV10", "program": "dft", "energy_above_hull_meV_per_atom": 25}, "notes_on_the_results": {"notes": ["By their coarse meshes of k-points, the list's energies can be several meV off.", "The runs in the list of orders had another structure, spin state or filling of the orbitals than the ground state, so their energies don't measure the coupling of its spins.", "This is the lowest state found from 13 collinear starts. The list's distances and energies, per Ce or Pu atom, are from rougher runs with fewer k-points, on one structure close to the final one. With the two compared states relaxed and with the full k-points, the best other state (spins opposed in none of the Ce–Ce pairs at 4.30 Å and half of Ce–Pu at 4.30 Å) lies 15.1 meV per Ce or Pu atom higher.", "Parallel spins gain 30 meV per Ce or Pu atom on leaving the crystal's symmetry, under which the electrons share a degenerate level's orbitals equally. That comes from filling some of those orbitals rather than others, together with the distortion, and mostly from the filling if the atoms hardly move.", "Spin–orbit coupling, which the search of orders leaves out, splits an f shell's levels by itself, so the real crystal may gain nothing by distorting.", "The ground state's Fermi level lies less than 0.1 eV below a gap of about 0.4 eV, with 1 hole between them for every 15 atoms. It is a half-metal, with its gap in the minority spin. r²SCAN puts the filled 5f levels of plutonium too high and the empty ones too low, which can close a gap, and then makes its magnetic order and spin polarisation unreliable."]}}